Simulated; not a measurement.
{"property": "hyperfine couplings of a paramagnetic defect, as ESR and ENDOR would see them", "host": "rock-salt MgO", "formula": "MgO", "defect": "F on a site of O next to F on a site of O", "symbol": "F_O–F_O", "charge": 1, "spin_S": "1/2", "method": "Every coupling is calculated by DFT, and not measured, in the plane-wave PAW program VASP 6.6.1 (a patched build), with the tensors as in Szász, Hornos, Marsman and Gali (Phys. Rev. B 88, 075202). Each is under its method's name: the screened hybrid HSE06; DD-PBE0, an unscreened hybrid with a share of 1/ε∞ = 0.333 of exact exchange (with ε∞ from r²SCAN in our DFT code); the meta-GGA r²SCAN; or the GGA PBEsol. With less exact exchange a trapped carrier tends to spread further. The cell has 160 sites, on r²SCAN's lattice from our DFT code, with the Γ point alone, a cutoff of 405 eV and the PAW files F, Mg_pv and O. The starting structure and the spin came from an earlier search over sites, shapes and spins, in r²SCAN and HSE06 in our DFT code. HSE06 relaxed it at that spin, aiming at forces under 0.05 eV/Å. Each method was then made self-consistent at that one structure and spin, from HSE06's orbitals. The contact term includes VASP's perturbative term for the core's polarisation at F and O, which VASP finds with a GGA's potential in every method. It leaves out the frozen core's polarisation at Mg. The calculation is scalar-relativistic, with no spin–orbit coupling, and so has no g shift and no orbital term. It has no vibrations either. Nuclear spins, moments and abundances are from EasySpin's table, after Stone (IAEA INDC(NDS)-0658 and 0650).", "lab_check": "For nuclei other than transition-metal guests' own, the method passed its check against 73 measured couplings of 45 centres: HSE06's median error in a coupling's size was 7%, with 65 within 30%. DD-PBE0's was 7%, r²SCAN's 10% and PBEsol's 19%. HSE06's median error in 16 measured quadrupole couplings' sizes was 8%, and 58 of 71 centres had the point group of their source's model. Signs weren't checked, and many of the measured values were read from abstracts or from others' tables. Another 8 measured centres have no finished calculation.", "known_error": "In tests in HSE06 on a few centres, the largest coupling of the atom with the most spin changed by up to 7% in a cell twice as large (5 centres, in SiC, AlN, Si₃N₄ and HfO₂), by up to 3% with a higher cutoff and finer grids (9 centres), and by under 1% when relaxed further (10). In the first two of those tests, weaker couplings changed by up to 11% and 6%. All of those were at the Γ point. For five more centres in smaller cells of InGaZnO₄, In₂O₃ and ZnO, three of them at a mean-value point, the higher cutoff and finer grids changed none by over 4%. In narrower gaps the spin reaches further, and the errors are larger: for Se⁺ in Si, in PBEsol, 512 sites on a mesh changed the nearest Si's coupling by about 20%, and a weaker one by over a factor of two. Each PAW file was tested on a few small radicals or free ions, against all-electron X2C in PySCF in the same functional, with the coupling's operator by our own code. Each isotope below has VASP's error in a for the worst test with s-like spin, and for the worst with pure p or d spin, whose a comes from polarisation alone, where there was such a test. Those errors are percentages of the all-electron HSE06 value, and a positive one lies on the side away from zero. With p or d spin, much of r²SCAN's and PBEsol's difference from HSE06 in a is this error in the core's treatment, so b and the atoms' spins compare the functionals more fairly. The field gradients weren't tested in that way. Quadrupole couplings of B, Zn, Ga, Ge and In may be somewhat off. Searching 61 defects again, with three times the random moves, found a lower state at 7 of their 183 stable charges (4%).", "definitions": "Couplings are for H = S·A·I, with the state's whole spin S, and include the sign of the isotope's magnetic moment. The isotropic part a is the contact term. The axial part b is half of the dipolar principal value of largest size, so an axial tensor has a + 2b along its axis and a − b across it. At g = 2, 28.0 MHz splits a line by 1 mT. Vzz is the electric field gradient's principal value of largest size, and η is |Vxx − Vyy|/|Vzz|. In the methods other than HSE06, b and Vzz are from the principal values whose axes lie nearest to HSE06's. An atom's spin is the net spin, in electrons, of all the space that is nearer to it than to any other atom, so a vacancy's is shared among its neighbours. The parts by angular momentum are those within its PAW sphere, which misses much of a diffuse orbital and can take in some of a neighbour's. Places are in Å from the defect's middle. They and the axes are in the Cartesian frame of the primitive cell below. A small v is a vacancy.", "notes": ["In the search this charge was never the lowest, at any Fermi level in the gap, so it would be seen only out of equilibrium, as after light or irradiation."], "structure_in_HSE06": {"in_words": "One F lies on a 6-fold site of O, with 6 Mg at 2.03 to 2.40 Å. One F lies on a 6-fold site of O, with 6 Mg at 2.03 to 2.40 Å. Those two atoms are 3.55 Å apart.", "atoms_as_element_x_y_z_spin": ["F 1.25 1.26 0.00 0.10", "F -1.25 -1.26 0.00 0.10", "Mg 1.08 3.28 0.00 0.01", "Mg -3.28 -1.08 0.00 0.01", "Mg 3.28 1.08 0.00 0.01", "Mg -1.08 -3.28 0.00 0.01", "Mg -1.05 -1.05 2.17 0.02", "Mg 1.05 1.05 -2.17 0.02", "Mg 1.05 1.05 2.17 0.02", "Mg -1.05 -1.05 -2.18 0.02", "Mg 1.14 -1.15 0.00 0.15", "Mg -1.14 1.14 0.00 0.15", "O 3.17 3.18 0.00 0.00", "O -3.18 -3.18 0.00 0.00", "O 3.15 1.05 2.09 0.00", "O -3.15 -1.05 2.09 0.00", "O 3.15 1.05 -2.09 0.00", "O -1.05 -3.15 2.09 0.00", "O 1.05 3.15 2.09 0.00", "O 1.05 3.15 -2.09 0.00", "O -3.15 -1.05 -2.09 0.00", "O -1.05 -3.15 -2.09 0.00"]}, "spin_on_all_atoms_by_element": {"HSE06": {"F": 0.19, "Mg": 0.53, "O": 0.27}, "DD-PBE0": {"F": 0.21, "Mg": 0.53, "O": 0.26}, "r²SCAN": {"F": 0.19, "Mg": 0.53, "O": 0.28}, "PBEsol": {"F": 0.15, "Mg": 0.54, "O": 0.32}}, "isotopes": {"¹⁹F": {"I": "1/2", "γ/2π_MHz/T": 40.078, "natural_abundance_percent": 100.0, "tests_on_radicals": {"with s-like spin": {"all_electron_a_in_HSE06_MHz": 999, "VASP's_error_percent": {"HSE06": -1, "r²SCAN": 7, "PBEsol": 0}}, "with pure p spin": {"all_electron_a_in_HSE06_MHz": 153, "VASP's_error_percent": {"HSE06": 32, "r²SCAN": 205, "PBEsol": 59}}, "VASP's_error_in_b_in_HSE06_percent": 1}}, "¹⁷O": {"I": "5/2", "γ/2π_MHz/T": -5.774, "Q_barn": -0.0256, "natural_abundance_percent": 0.038, "tests_on_radicals": {"with s-like spin": {"all_electron_a_in_HSE06_MHz": -275, "VASP's_error_percent": {"HSE06": 3, "r²SCAN": 15, "PBEsol": 6}}, "with pure p spin": {"all_electron_a_in_HSE06_MHz": -58.8, "VASP's_error_percent": {"HSE06": 5, "r²SCAN": 69, "PBEsol": 19}}, "VASP's_error_in_b_in_HSE06_percent": 2}}, "²⁵Mg": {"I": "5/2", "γ/2π_MHz/T": -2.608, "Q_barn": 0.199, "natural_abundance_percent": 10.0, "tests_on_radicals": {"with s-like spin": {"all_electron_a_in_HSE06_MHz": -177, "VASP's_error_percent": {"HSE06": 0, "r²SCAN": -6, "PBEsol": 0}}, "VASP's_error_in_b_in_HSE06_percent": 1}}}, "about_the_shells": "No symmetry was imposed on the runs. The approximate point group has those of the crystal's operations that keep the nearby atoms within 0.07 Å (0.2 Å in a flexible network, if its bonds match), and the main spins and their couplings within 15%, in HSE06 or on a mesh if one was run. Spins and tensors are averaged over it, since the supercell and its k-point often have less symmetry than the defect. Where they split like nuclei by more than that, the group found is too low. A shell is the nuclei of one element that lie about as far from the defect's middle and whose principal values match within about 5% of the largest, by symmetry or by chance. Its values are their mean, and its place, neighbours and axis are those of one of them. Only the defect's own atoms, those with the most spin and the most strongly coupled are given, and none that lies nearly as close to the defect's image in the next cell. The values are for one frozen structure, whose spin can be gathered on fewer atoms than ESR finds. A real centre that hops or tunnels between like distortions shows their average, and one on another of the host's sites may differ.", "approximate_point_group": "D2h", "shells": [{"nucleus": "¹⁹F", "count": 2, "role": "the defect's own", "place_Å": "1.25 1.26 0.00", "from_the_nearest_atom_with_the_most_spin_Å": 2.4, "neighbours": "4 Mg at 2.03 to 2.19 Å", "spin_on_each_atom": {"HSE06": 0.097, "DD-PBE0": 0.105, "r²SCAN": 0.095, "PBEsol": 0.074}, "spin_in_its_sphere_in_HSE06": {"s": 0.015, "p": 0.014}, "isotropic_a_MHz": {"HSE06": 1583, "DD-PBE0": 1681, "r²SCAN": 1522, "PBEsol": 1281}, "core's_part_of_a_in_HSE06_MHz": 4.34, "axial_b_MHz": {"HSE06": 49.0, "DD-PBE0": 55.2, "r²SCAN": 49.1, "PBEsol": 32.9}, "principal_values_in_HSE06_MHz": [1681, 1534, 1534], "axis_of_b_in_HSE06": "0.71 0.71 0.00"}, {"nucleus": "¹⁷O", "count": 4, "place_Å": "1.04 -1.05 2.08", "from_the_nearest_atom_with_the_most_spin_Å": 2.09, "neighbours": "6 Mg at 2.09 to 2.14 Å", "spin_on_each_atom": {"HSE06": 0.034, "DD-PBE0": 0.036, "r²SCAN": 0.033, "PBEsol": 0.028}, "spin_in_its_sphere_in_HSE06": {"s": 0.009, "p": 0.012}, "isotropic_a_MHz": {"HSE06": -81.5, "DD-PBE0": -82.7, "r²SCAN": -79.0, "PBEsol": -74.0}, "core's_part_of_a_in_HSE06_MHz": 0.44, "axial_b_MHz": {"HSE06": -2.86, "DD-PBE0": -3.23, "r²SCAN": -2.85, "PBEsol": -2.04}, "principal_values_in_HSE06_MHz": [-87.2, -78.9, -78.5], "axis_of_b_in_HSE06": "0.41 -0.41 0.82", "quadrupole_coupling_eQVzz/h_MHz": {"HSE06": -0.27, "DD-PBE0": -0.19, "r²SCAN": -0.32, "PBEsol": -0.51}, "η_in_HSE06": 0.9}, {"nucleus": "²⁵Mg", "count": 2, "role": "the one with the most spin in HSE06", "place_Å": "-1.14 1.14 0.00", "neighbours": "4 O at 2.02 to 2.09 Å", "spin_on_each_atom": {"HSE06": 0.145, "DD-PBE0": 0.157, "r²SCAN": 0.142, "PBEsol": 0.108}, "spin_in_its_sphere_in_HSE06": {"s": 0.032, "p": 0.014, "d": 0.003}, "isotropic_a_MHz": {"HSE06": -77.7, "DD-PBE0": -81.9, "r²SCAN": -72.0, "PBEsol": -61.6}, "axial_b_MHz": {"HSE06": -2.26, "DD-PBE0": -2.5, "r²SCAN": -2.34, "PBEsol": -1.48}, "principal_values_in_HSE06_MHz": [-82.2, -75.5, -75.4], "axis_of_b_in_HSE06": "0.71 -0.71 0.00", "quadrupole_coupling_eQVzz/h_MHz": {"HSE06": -5.2, "DD-PBE0": -4.74, "r²SCAN": -5.18, "PBEsol": -6.15}, "η_in_HSE06": 0.65}, {"nucleus": "¹⁷O", "count": 4, "place_Å": "3.16 -1.03 0.00", "from_the_nearest_atom_with_the_most_spin_Å": 2.02, "neighbours": "6 Mg at 2.02 to 2.14 Å", "spin_on_each_atom": {"HSE06": 0.006, "DD-PBE0": 0.006, "r²SCAN": 0.006, "PBEsol": 0.007}, "spin_in_its_sphere_in_HSE06": {"s": 0.002, "p": 0.002}, "isotropic_a_MHz": {"HSE06": -22.4, "DD-PBE0": -20.3, "r²SCAN": -21.6, "PBEsol": -27.3}, "core's_part_of_a_in_HSE06_MHz": -0.19, "axial_b_MHz": {"HSE06": -0.61, "DD-PBE0": -0.67, "r²SCAN": -0.54, "PBEsol": -0.46}, "principal_values_in_HSE06_MHz": [-23.6, -21.8, -21.8], "axis_of_b_in_HSE06": "0.94 -0.35 0.00", "quadrupole_coupling_eQVzz/h_MHz": {"HSE06": -0.26, "DD-PBE0": -0.27, "r²SCAN": -0.28, "PBEsol": -0.27}, "η_in_HSE06": 0.94}, {"nucleus": "¹⁷O", "count": 8, "place_Å": "3.15 1.05 -2.09", "from_the_nearest_atom_with_the_most_spin_Å": 3.64, "neighbours": "6 Mg at 2.09 to 2.12 Å", "spin_on_each_atom": {"HSE06": 0.004, "DD-PBE0": 0.004, "r²SCAN": 0.004, "PBEsol": 0.005}, "spin_in_its_sphere_in_HSE06": {"s": 0.002, "p": 0.001}, "isotropic_a_MHz": {"HSE06": -15.0, "DD-PBE0": -12.9, "r²SCAN": -15.2, "PBEsol": -20.6}, "core's_part_of_a_in_HSE06_MHz": -0.21, "axial_b_MHz": {"HSE06": -0.32, "DD-PBE0": -0.35, "r²SCAN": -0.3, "PBEsol": -0.24}, "principal_values_in_HSE06_MHz": [-15.6, -14.7, -14.7], "axis_of_b_in_HSE06": "0.81 0.23 -0.54", "quadrupole_coupling_eQVzz/h_MHz": {"HSE06": -0.19, "DD-PBE0": -0.2, "r²SCAN": -0.18, "PBEsol": -0.17}, "η_in_HSE06": 0.94}, {"nucleus": "¹⁷O", "count": 2, "place_Å": "-3.18 -3.18 0.00", "from_the_nearest_atom_with_the_most_spin_Å": 4.77, "neighbours": "6 Mg at 2.10 Å", "spin_on_each_atom": {"HSE06": 0.004, "DD-PBE0": 0.003, "r²SCAN": 0.004, "PBEsol": 0.004}, "spin_in_its_sphere_in_HSE06": {"s": 0.001, "p": 0.001}, "isotropic_a_MHz": {"HSE06": -13.7, "DD-PBE0": -11.6, "r²SCAN": -14.7, "PBEsol": -19.2}, "core's_part_of_a_in_HSE06_MHz": -0.15, "axial_b_MHz": {"HSE06": -0.29, "DD-PBE0": -0.32, "r²SCAN": -0.3, "PBEsol": -0.22}, "principal_values_in_HSE06_MHz": [-14.2, -13.4, -13.4], "axis_of_b_in_HSE06": "0.71 0.71 0.00", "quadrupole_coupling_eQVzz/h_MHz": {"HSE06": -0.4, "DD-PBE0": -0.4, "r²SCAN": -0.39, "PBEsol": -0.35}, "η_in_HSE06": 0.84}, {"nucleus": "²⁵Mg", "count": 4, "place_Å": "1.05 1.05 -2.17", "from_the_nearest_atom_with_the_most_spin_Å": 3.09, "neighbours": "5 O at 2.04 to 2.10 Å and 1 F at 2.19 Å", "spin_on_each_atom": {"HSE06": 0.02, "DD-PBE0": 0.02, "r²SCAN": 0.018, "PBEsol": 0.018}, "spin_in_its_sphere_in_HSE06": {"s": 0.004, "p": 0.001}, "isotropic_a_MHz": {"HSE06": -10.5, "DD-PBE0": -9.95, "r²SCAN": -9.45, "PBEsol": -11.2}, "axial_b_MHz": {"HSE06": -0.34, "DD-PBE0": -0.38, "r²SCAN": -0.32, "PBEsol": -0.24}, "principal_values_in_HSE06_MHz": [-11.2, -10.1, -10.1], "axis_of_b_in_HSE06": "-0.30 -0.30 0.90", "quadrupole_coupling_eQVzz/h_MHz": {"HSE06": 5.24, "DD-PBE0": 5.14, "r²SCAN": 5.34, "PBEsol": 5.25}, "η_in_HSE06": 0.07}, {"nucleus": "¹⁷O", "count": 8, "place_Å": "-1.05 3.15 -4.20", "from_the_nearest_atom_with_the_most_spin_Å": 4.66, "neighbours": "6 Mg at 2.09 to 2.10 Å", "spin_on_each_atom": {"HSE06": 0.002, "DD-PBE0": 0.002, "r²SCAN": 0.003, "PBEsol": 0.003}, "spin_in_its_sphere_in_HSE06": {"s": 0.001}, "isotropic_a_MHz": {"HSE06": -10.3, "DD-PBE0": -8.39, "r²SCAN": -11.3, "PBEsol": -15.9}, "core's_part_of_a_in_HSE06_MHz": -0.2, "axial_b_MHz": {"HSE06": -0.12, "DD-PBE0": -0.14, "r²SCAN": -0.13, "PBEsol": -0.09}, "principal_values_in_HSE06_MHz": [-10.5, -10.2, -10.2], "axis_of_b_in_HSE06": "0.08 -0.64 0.77", "quadrupole_coupling_eQVzz/h_MHz": {"HSE06": 0.02, "DD-PBE0": 0.02, "r²SCAN": 0.03, "PBEsol": 0.04}}], "agreement_between_methods": {"about": "Each is against HSE06. The overlap is 1 − Σ|s − s′|/Σ(|s| + |s′|) over all atoms, and is 1 where their spins are the same. The counts and the mean are over the shells above that have a principal value of 5 MHz or more in HSE06, and the mean is of the changes' sizes, in the principal value whose axis lies nearest to that of HSE06's largest.", "DD-PBE0": {"overlap_of_the_atoms'_spins": 0.95, "shells_with_the_same_sign_of_a": "8 of 8", "same_strongest_shell": true, "mean_change_in_the_largest_principal_value_percent": 9}, "r²SCAN": {"overlap_of_the_atoms'_spins": 0.97, "shells_with_the_same_sign_of_a": "8 of 8", "same_strongest_shell": true, "mean_change_in_the_largest_principal_value_percent": 6}, "PBEsol": {"overlap_of_the_atoms'_spins": 0.85, "shells_with_the_same_sign_of_a": "8 of 8", "same_strongest_shell": true, "mean_change_in_the_largest_principal_value_percent": 25}}, "host_crystal": {"space_group": "Fm-3m", "primitive_cell_Å": ["2.1019 -2.1019 0.0000", "-2.1019 0.0000 -2.1019", "2.1019 2.1019 0.0000"], "supercell_matrix": [[1, 4, 5], [-1, -2, 3], [3, -2, -1]], "nearest_image_Å": 12.6}, "run_times": ["a rough start in PBEsol or PBEsol+U, an HSE06 relaxation, and the couplings in HSE06 and then in the three other methods, in VASP (160 atoms): 8,725 s on 16 vCPUs (AMD EPYC)."]}